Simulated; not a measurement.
{"formula": "Cu2MgSiSe3S", "space_group": "Cm", "property": "shifts of the vibrations at Γ with pressure", "method": {"name": "harmonic modes at Γ, from force constants by perturbation theory in r²SCAN, in cells with 2% less and more volume, with the shape and atoms relaxed", "program": "The DFT code, with our own scripts for the modes and their slopes", "known_error": "In our tests on 14 insulators without moments, half of 62 measured slopes, all under 10 cm⁻¹ per GPa, were met within 0.4, and nine in ten within 1.1."}, "notes": ["A Grüneisen parameter is −d ln ν/d ln V, and a slope is that times the frequency over the bulk modulus, both at zero pressure and 0 K.", "In our tests, two codes' Grüneisen parameters differed by up to 0.15 for lines above 170 cm⁻¹, and mostly by up to 0.4 for those from 90 to 150, and none under 90 was compared. For a line near 90 cm⁻¹ that pressure softens fast, they were −5.9 and −4.4.", "Polar modes are taken at their transverse frequencies.", "The cell's angles change too, so the axes' changes needn't add up to the volume's.", "The remaining notes are on the crystal's structure and ground state.", "r²SCAN puts Cu's and Ag's filled d levels too high, so such a compound's gap is typically 0.6 to 1.1 eV too narrow, and can close."], "structure": {"cell": {"a": 7.922, "b": 7.937, "c": 6.629, "beta": 126.18}, "sites": [["Cu", "4b", 0, 0.2359, 0], ["Mg", "2a", 0.4812, 0, 0.4739], ["Si", "2a", 0.9988, 0, 0.4828], ["Se", "2a", 0.6395, 0, 0.2252], ["Se", "4b", 0.1235, 0.2298, 0.7423], ["S", "2a", 0.0955, 0, 0.2384]], "relaxed_in": "r²SCAN", "starting_structure": "a calculated one from the Open Quantum Materials Database"}, "values": {"highest_mode_slope_cm-1_per_GPa": 8.0, "highest_mode_gruneisen_parameter": 1.21, "least_gruneisen_parameter_of_modes_from_50_cm-1": -1.8, "modes": [{"frequency_cm-1": 65, "symmetry": "A″", "allowed_in": "Raman and infrared", "gruneisen_parameter": -1.8, "slope_cm-1_per_GPa": -1.7, "kinetic_energy_and_motion": "Se 49%, Cu 38%"}, {"frequency_cm-1": 71, "symmetry": "A′", "allowed_in": "Raman and infrared", "gruneisen_parameter": -1.7, "slope_cm-1_per_GPa": -1.8, "kinetic_energy_and_motion": "Se 42%, Cu 28%, Mg 15%"}, {"frequency_cm-1": 73, "symmetry": "A″", "allowed_in": "Raman and infrared", "gruneisen_parameter": 0.4, "slope_cm-1_per_GPa": 0.5, "kinetic_energy_and_motion": "Cu 79%, Se 17%"}, {"frequency_cm-1": 103, "symmetry": "A″", "allowed_in": "Raman and infrared", "gruneisen_parameter": 0.7, "slope_cm-1_per_GPa": 1.1, "kinetic_energy_and_motion": "Cu 65%, Se 29%"}, {"frequency_cm-1": 105, "symmetry": "A′", "allowed_in": "Raman and infrared", "gruneisen_parameter": 1.1, "slope_cm-1_per_GPa": 1.6, "kinetic_energy_and_motion": "Cu 73%, Se 15%"}, {"frequency_cm-1": 126, "symmetry": "A′", "allowed_in": "Raman and infrared", "gruneisen_parameter": 0.0, "slope_cm-1_per_GPa": 0.0, "kinetic_energy_and_motion": "Se 43%, Mg 31%"}, {"frequency_cm-1": 146, "symmetry": "A′", "allowed_in": "Raman and infrared", "gruneisen_parameter": 2.2, "slope_cm-1_per_GPa": 4.7, "kinetic_energy_and_motion": "Cu 57%, Se 36%"}, {"frequency_cm-1": 170, "symmetry": "A″", "allowed_in": "Raman and infrared", "gruneisen_parameter": 2.31, "slope_cm-1_per_GPa": 5.6, "kinetic_energy_and_motion": "Se 55%, Cu 40%"}, {"frequency_cm-1": 179, "symmetry": "A′", "allowed_in": "Raman and infrared", "gruneisen_parameter": 2.21, "slope_cm-1_per_GPa": 5.7, "kinetic_energy_and_motion": "Se 56%, Cu 40%"}, {"frequency_cm-1": 182, "symmetry": "A″", "allowed_in": "Raman and infrared", "gruneisen_parameter": 1.88, "slope_cm-1_per_GPa": 4.9, "kinetic_energy_and_motion": "Se 83%"}, {"frequency_cm-1": 190, "symmetry": "A′", "allowed_in": "Raman and infrared", "gruneisen_parameter": 1.82, "slope_cm-1_per_GPa": 5.0, "kinetic_energy_and_motion": "Se 69%, Cu 22%"}, {"frequency_cm-1": 198, "symmetry": "A″", "allowed_in": "Raman and infrared", "gruneisen_parameter": 2.16, "slope_cm-1_per_GPa": 6.1, "kinetic_energy_and_motion": "Se 75%, Cu 24%"}, {"frequency_cm-1": 217, "symmetry": "A′", "allowed_in": "Raman and infrared", "gruneisen_parameter": 1.23, "slope_cm-1_per_GPa": 3.8, "kinetic_energy_and_motion": "Se 53%, S 22%, Mg 17%"}, {"frequency_cm-1": 264, "symmetry": "A′", "allowed_in": "Raman and infrared", "gruneisen_parameter": 1.22, "slope_cm-1_per_GPa": 4.6, "kinetic_energy_and_motion": "S 38%, Se 31%"}, {"frequency_cm-1": 271, "symmetry": "A″", "allowed_in": "Raman and infrared", "gruneisen_parameter": 1.69, "slope_cm-1_per_GPa": 6.6, "kinetic_energy_and_motion": "Mg 78%, Se 19%"}, {"frequency_cm-1": 271, "symmetry": "A′", "allowed_in": "Raman and infrared", "gruneisen_parameter": 1.77, "slope_cm-1_per_GPa": 6.9, "kinetic_energy_and_motion": "Mg 58%, Se 30%"}, {"frequency_cm-1": 288, "symmetry": "A″", "allowed_in": "Raman and infrared", "gruneisen_parameter": 1.9, "slope_cm-1_per_GPa": 7.8, "kinetic_energy_and_motion": "S 81%; stretches Cu–S"}, {"frequency_cm-1": 324, "symmetry": "A′", "allowed_in": "Raman and infrared", "gruneisen_parameter": 1.84, "slope_cm-1_per_GPa": 8.6, "kinetic_energy_and_motion": "Mg 46%, S 46%"}, {"frequency_cm-1": 394, "symmetry": "A″", "allowed_in": "Raman and infrared", "gruneisen_parameter": 1.08, "slope_cm-1_per_GPa": 6.1, "kinetic_energy_and_motion": "Si 83%, Se 15%"}, {"frequency_cm-1": 404, "symmetry": "A′", "allowed_in": "Raman and infrared", "gruneisen_parameter": 0.97, "slope_cm-1_per_GPa": 5.6, "kinetic_energy_and_motion": "Si 80%"}, {"frequency_cm-1": 461, "symmetry": "A′", "allowed_in": "Raman and infrared", "gruneisen_parameter": 1.21, "slope_cm-1_per_GPa": 8.0, "kinetic_energy_and_motion": "Si 61%, S 37%; stretches Si–S"}], "bulk_modulus_GPa": 70, "percent_change_of_axes_for_1_percent_of_volume": {"a": 0.29, "b": 0.3, "c": 0.36}}, "ground_state": {"method": "r²SCAN", "program": "dft", "energy_above_hull_meV_per_atom": 20, "magnetic_order": "none"}, "notes_on_the_results": {"notes": ["A separate calculation of its harmonic spectrum, by frozen waves, found no imaginary mode at its own wavevectors."]}, "run_times": {"this_property": ["r²SCAN relaxation in a fixed cell, 7 runs (8 atoms, 245 k-points): from 9 s (1 step) to 30 s (5 steps) on 16 vCPUs (AMD EPYC), summing to 2.0 min.", "r²SCAN DFPT Γ-point phonons with their ground state, 3 runs (8 atoms, 128 k-points): 19 to 43 s each on 16 vCPUs (AMD EPYC), summing to 96 s.", "Together these used 58 vCPU-minutes."]}}